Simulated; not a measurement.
{"formula": "CsYP2Se5S2", "space_group": "C2", "property": "effective masses", "method": {"name": "r²SCAN+rVV10 without spin–orbit coupling or phonons, as the bare bands' conductivity masses, averaged over each edge's carriers at 300 K", "program": "The DFT code and BoltzTraP2 26.3.1", "known_error": "In our tests against HSE06 with spin–orbit coupling, r²SCAN's mean masses were 8% off for the electrons of 12 semiconductors and 13% off for the holes of nine, which were mostly too light."}, "notes": ["A carrier's mass is the harmonic mean over directions.", "The distance to the next band is the least at one k-point, among the states within 0.1 eV of the edge.", "The remaining notes are on the crystal's structure and ground state.", "The gap in r²SCAN+rVV10 is typically 20 to 30% too narrow, by our tests."], "caution": "The crystal's structure or ground state is in some doubt; see the notes after the results.", "structure": {"cell": {"a": 9.239, "b": 10.48, "c": 6.805, "beta": 97.09}, "sites": [["Cs", "2a", 0, 0, 0], ["Y", "2b", 0, 0.6429, 0.5], ["P", "4c", 0.1919, 0.2874, 0.6022], ["Se", "2b", 0, 0.1523, 0.5], ["Se", "4c", 0.1166, 0.4474, 0.7667], ["Se", "4c", 0.1752, 0.6652, 0.1855], ["S", "4c", 0.2035, 0.8242, 0.6348]], "relaxed_in": "r²SCAN+rVV10", "starting_structure": "a calculated one from the Open Quantum Materials Database"}, "values": {"electron_mass_mₑ": 0.47, "electron_masses_by_direction_mₑ": {"at 15° from the normal to the bc plane": 0.27, "along b": 0.46, "at 15° from c": 2.1}, "electron_density_of_states_mass_mₑ": 0.59, "effective_density_of_conduction_states_at_300_K_per_cm3": 1.2e+19, "conduction_bottom_at": "Γ", "distance_to_the_next_conduction_band_eV": 0.72, "hole_mass_mₑ": 1.6, "hole_masses_by_direction_mₑ": {"at 10° from the normal to the bc plane": 1.1, "along b": 1.4, "at 10° from c": 4.4}, "hole_density_of_states_mass_mₑ": 1.6, "effective_density_of_valence_states_at_300_K_per_cm3": 5.3e+19, "valence_top_at": "Γ", "distance_to_the_next_valence_band_eV": 0.06}, "ground_state": {"method": "r²SCAN+rVV10", "program": "dft", "energy_above_hull_meV_per_atom": 38, "magnetic_order": "none"}, "notes_on_the_results": {"notes": ["The remaining notes are on the crystal's structure and ground state.", "The crystal's relaxation moved far from the starting structure."]}, "run_times": {"this_property": ["r²SCAN+rVV10 single point with band energies, 6 runs (11 atoms, 36 k-points): from 8 s (bands at 55 k-points) to 45 s (bands at 320 k-points) on 16 vCPUs, summing to 1.8 min.", "BoltzTraP2, band interpolation and Boltzmann transport (11 atoms, 4 bands, 743 irreducible k-points): 39 s on 4 vCPUs (AMD EPYC).", "Together these used 31 vCPU-minutes."]}}